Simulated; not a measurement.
{"formula": "SrMg2SnSi", "space_group": "I4mm", "property": "relaxed structure and formation energy", "method": {"name": "r²SCAN", "program": "dft", "known_error": "On alloys and other crystals with few anions or none in our tests, it missed measured formation enthalpies by 0.05 eV per atom and volumes by 1.5% on average. Its competing phases and elements may have used any of our builds. Put on one zero, their energies agreed within 0.13 meV per atom in nine of ten, but about one magnetic run in fifty ended in another state."}, "notes": ["A learned potential took the relaxation's first steps, and DFT finished it. No distortion of lower symmetry was looked for, except any that an order of spins or orbitals brings, so the crystal may be unstable against one.", "The values with spin–orbit coupling rest on a further run, with no atom moved. All the others leave it out.", "The hull is built from a list of measured and predicted phases of these elements, in the same method. Most of those were relaxed by a learned potential and then loosely by DFT, which in a few left the potential's cell as it was.", "The states at the Fermi level are averaged over about 0.1 eV.", "Our list of phases has no other structure of this formula, so none was compared.", "r²SCAN puts grey tin, the reference for Sn, about 0.1 eV per atom too far below white tin, the metal (against the real difference in Mehl et al., arXiv:2010.07168). So a metal's formation energy can be about 0.1 eV too high for each Sn atom, as our fit to measured intermetallics also finds, with a wide scatter. That changes its energy above the hull only where elemental Sn is a competing phase."], "structure": {"cell": {"a": 4.635, "c": 11.771}, "sites": [["Sr", "2a", 0, 0, 0], ["Mg", "4b", 0, 0.5, 0.2428], ["Sn", "2a", 0, 0, 0.3901], ["Si", "2a", 0, 0, 0.6179]], "relaxed_in": "r²SCAN", "before_relaxation": {"source": "a calculated one from the Open Quantum Materials Database", "space_group": "I4mm", "cell": {"a": 4.622, "c": 11.924}, "sites": [["Sr", "2a", 0, 0, 0], ["Mg", "4b", 0, 0.5, 0.2397], ["Sn", "2a", 0, 0, 0.3888], ["Si", "2a", 0, 0, 0.6146]]}}, "values": {"formation_energy_eV_per_atom": -0.423, "energy_above_hull_meV_per_atom": 38, "cohesive_energy_eV_per_atom": 3.05, "band_gap_eV": 0.0, "states_at_fermi_level_per_eV_per_atom": 0.24, "unenhanced_sommerfeld_coefficient_mJ_per_K2_per_mol_of_atoms": 0.56, "density_g_per_cm3": 3.72, "volume_Å3_per_atom": 25.29, "magnetic_order": "none", "formation_energy_with_spin_orbit_eV_per_atom": -0.424, "band_gap_with_spin_orbit_eV": 0.0, "states_at_fermi_level_with_spin_orbit_per_eV_per_atom": 0.23, "dimensions_of_bonding": 3, "is_polar": true, "nearest_neighbours_Å": {"Sn–Si": 2.68, "Mg–Si": 2.74, "Sr–Sn": 3.52}, "neighbours": {"Sr": "4 Sn at 3.52 Å, 4 Si at 3.56 Å and 8 Mg (4 at 3.68 and 4 at 3.81 Å)", "Mg": "2 Si at 2.74 Å, 2 Sn at 2.89 Å, 4 Mg at 3.28 Å and 4 Sr (2 at 3.68 and 2 at 3.81 Å)", "Sn": "1 Si at 2.68 Å, 4 Mg at 2.89 Å and 4 Sr at 3.52 Å", "Si": "1 Sn at 2.68 Å, 4 Mg at 2.74 Å and 4 Sr at 3.56 Å"}, "lowest_mixture_of_other_formulas": [{"formula": "SrMgSn", "space_group": "Pnma", "share_of_atoms": 0.6, "formation_energy_eV_per_atom": -0.667, "structure_is_from": "the Materials Project"}, {"formula": "Mg2Si", "space_group": "Fm-3m", "share_of_atoms": 0.3, "formation_energy_eV_per_atom": -0.204, "structure_is_from": "the Materials Project"}, {"formula": "Si", "share_of_atoms": 0.1}], "energy_above_that_mixture_meV_per_atom": 38}, "notes_on_the_results": {"notes": ["The formation energy is relative to fcc Sr (ferromagnetic in r²SCAN, unlike the real metal; the moments lower that metal by about 8 meV per Sr atom), hcp Mg, grey Sn and diamond Si.", "No moments survive from a start with parallel spins.", "Its electrons could fill whole bands, but these overlap the next by at least 1.00 eV."]}, "run_times": {"relaxation_and_ground_state": ["The learned potential PET-MAD, first guess at the structure, which DFT may not use (5 atoms): 20 s on 4 vCPUs (Intel Xeon).", "r²SCAN single point, 4 runs (5 atoms): from 7 s (243 k-points, light settings) to 18 s (864 k-points) on 4 vCPUs (Intel Xeon), summing to 47 s.", "r²SCAN relaxation (5 atoms, 288 k-points, 6 steps): 20 s on 4 vCPUs (Intel Xeon).", "r²SCAN single point with band energies (5 atoms, 400 k-points, bands at 153 k-points): 26 s on 4 vCPUs (Intel Xeon).", "r²SCAN single point with density of states (5 atoms, 147 k-points, 1,176-point k-mesh for the density of states): 16 s on 4 vCPUs (Intel Xeon).", "r²SCAN+SOC single point with density of states (5 atoms, 147 k-points, 1,176-point k-mesh for the density of states): 14 s on 16 vCPUs (Intel Xeon).", "Together these used 12 vCPU-minutes."]}}